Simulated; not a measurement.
{"material": "amorphous SiO₂/largely crystalline HfO₂ with an oxide layer of 75% Dy and 25% Nb", "family": "dipole layers between amorphous silica and largely crystalline hafnia", "design": {"dopant": "Dy", "codopant": "Nb", "share": 25}, "added_cations_1e14_per_cm2": {"Dy": 5.44, "Nb": 1.81}, "method": "Learned potentials made this structure. NEP89 quenched the two films, and PET-MAD relaxed them, and then, with every mass set to 25 u, melted the middle of the stack at 5000 K, held it at 3200 K for 4.5 ps, cooled it to 1400 K in 9 ps and then to 100 K, and relaxed it. r²SCAN in our DFT code at 500 eV (PAW, Γ point, dipole correction) then relaxed it for up to 12 steps, towards 0.12 eV/Å. Atoms tagged 0 stayed where the potentials put them, and those tagged 2 moved as one body. The undoped stacks' and crystalline oxides' values were calculated beforehand in our DFT code, with the same PAW files. A threshold shift is the vacuum step of a blank, which is the same stack with a layer of HfO₂, less this stack's. The learned potential is poor for open 4f shells, so it melted Y in place of Dy, and only the DFT relaxation tells the two apart. There Dy is trivalent, with its 4f electrons held in the core, so their levels are left out of the gap.", "check_against_measurements": "This method missed its check: for six elements, differences between mean shifts were 0.32 V off, where 0.25 was allowed and predicting no change gives 0.44. That supports a large change's direction, and not its size. The other quantities are unchecked. Measured with Dy alone, in other stacks: about −0.25 V from a 1 nm cap, of which an unknown share reached the interface (Van Elshocht et al., Journal of Vacuum Science and Technology B 27, 209, 2009). No measured shift was compared for Nb.", "limits": "There is no silicon channel, gate metal or fixed charge, and the layer was put at the interface by hand. The potentials have no explicit long-range electrostatics. PET-MAD's energies favour large dipoles more than r²SCAN's do, so it probably exaggerates differences between layers. The slab's free faces can set its gap. The melt's height is fixed by an assumed volume for each oxide, which the added thickness mostly repeats.", "note": "This is one small glass. Its step scatters from glass to glass by 0.6 to 1.2 V, depending on the layer, so only the mean of many is a prediction. A state's shares are as our DFT code divides it among the atoms, and another division would give other shares.", "caution": "Some of these results are doubtful; see the notes after them.", "zero_of_the_shifts": "The blank only adds HfO₂ to HfO₂, which should shift nothing, yet its vacuum step lies 0.26 ± 0.05 V from that of the stack with no layer, for an unknown cause. So the zero of these shifts is unsure by about that much, and those from the blank were mostly more negative than the measured ones.", "threshold_shift_of_all_cells_V": {"mean": -0.32, "standard_error": 0.066, "cells": 128, "mean_from_the_stack_with_no_layer": -0.056}, "r2SCAN": {"vacuum_step_hafnia_less_silica_eV": -1.134, "slab_gap_eV": 3.78, "highest_filled_state_shares": {"O": 0.95, "Si": 0.01, "Hf": 0.04, "Dy": 0.01, "Nb": 0.0}, "lowest_empty_state_shares": {"O": 0.33, "Si": 0.01, "Hf": 0.04, "Dy": 0.03, "Nb": 0.59}, "threshold_shift_V": -0.643, "largest_force_left_eV_per_angstrom": 0.052, "dopants": {"Dy": {"effective_coordination_number": 5.32, "oxygen_bond_angstrom": 2.266, "share_of_its_oxygens_on_Si": 0.48, "share_of_its_oxygens_on_Hf": 0.44}, "Nb": {"effective_coordination_number": 4.66, "oxygen_bond_angstrom": 1.918, "share_of_its_oxygens_on_Si": 0.2, "share_of_its_oxygens_on_Hf": 0.6}}, "Si_O_Si_bridges": 43, "oxygens_on_one_Si": 10, "O_O_bonds": 0}, "structure_from_the_learned_potentials": {"cell_angstrom": [10.5, 10.5, 30.0], "elements": "O O Si O Si Si Si O O O O Si O O O O O O O Si O Si O Si O Si Si O O Si O Si O O O O O Si O O Si O Si Si O O Si O O O O Si Si O O O Si O Si O O O O O O O O Si O Si Si O O O O O Hf O O Hf Hf Hf O O Hf O O O O O Hf O O Hf Hf Hf Hf O O O O O Hf O Hf O O O Hf O O O O O O O Hf Hf Hf Hf Hf O Hf Hf O O O O O O Hf O O Hf O O O Hf O O Hf O O O Dy O O O Nb Dy Dy O Dy O Dy O O O O Dy O O O Nb O O", "tags": "1010111001001001011010101001001001000011101110100000010011100111011000101121211111112112222112121211112112212112222211111121211111112111122111111111111111111111111111", "positions_angstrom": [[3.4, 1.526, 10.266], [4.858, 1.587, 7.815], [4.976, 6.85, 9.72], [4.294, 5.002, 6.893], [0.021, 0.904, 11.056], [0.244, 3.871, 11.495], [1.262, 9.827, 13.022], [9.667, 4.363, 6.298], [8.791, 8.791, 8.441], [0.487, 2.416, 10.804], [9.619, 6.216, 7.961], [8.195, 3.984, 6.918], [3.982, 6.072, 10.747], [8.882, 0.385, 5.346], [7.023, 5.058, 6.562], [9.518, 4.456, 10.638], [2.601, 3.229, 6.082], [3.901, 3.747, 11.724], [7.739, 2.313, 10.714], [2.325, 1.642, 6.182], [0.252, 8.564, 12.737], [7.65, 1.052, 6.192], [0.478, 0.275, 14.14], [9.894, 7.629, 8.697], [7.159, 10.181, 10.987], [5.708, 5.776, 7.15], [1.197, 8.036, 6.422], [9.984, 6.199, 12.834], [0.794, 8.129, 8.019], [0.125, 5.529, 6.867], [5.922, 7.878, 10.531], [8.999, 10.402, 8.447], [2.305, 1.253, 7.786], [3.136, 6.01, 13.221], [0.942, 1.291, 5.44], [7.701, 0.554, 7.744], [5.988, 5.991, 8.738], [3.509, 1.893, 8.692], [7.151, 1.419, 13.095], [8.188, 8.018, 12.049], [3.111, 5.208, 11.788], [0.524, 9.231, 5.569], [6.741, 8.712, 11.665], [3.404, 2.123, 11.803], [5.522, 4.178, 14.163], [8.339, 3.732, 8.515], [10.207, 5.083, 14.012], [3.242, 3.494, 8.702], [4.696, 9.592, 7.258], [5.389, 7.23, 6.488], [7.774, 2.646, 6.139], [4.857, 0.524, 6.557], [4.173, 8.086, 7.166], [6.909, 4.638, 10.833], [3.883, 7.493, 8.66], [3.593, 0.827, 5.573], [8.096, 3.87, 10.113], [1.264, 0.002, 11.515], [9.744, 7.55, 11.945], [1.544, 5.079, 7.527], [6.196, 0.616, 5.659], [9.344, 0.806, 12.223], [1.571, 4.812, 11.404], [10.078, 7.439, 10.334], [0.556, 6.672, 5.801], [9.571, 0.382, 9.868], [2.648, 9.538, 13.79], [10.387, 0.167, 5.926], [2.803, 8.039, 6.305], [2.924, 4.26, 7.297], [7.797, 0.989, 11.664], [10.269, 0.291, 7.537], [7.423, 6.102, 20.057], [8.488, 0.923, 21.872], [6.101, 4.49, 22.83], [2.089, 0.958, 16.337], [1.826, 6.237, 23.807], [5.026, 6.248, 21.44], [3.042, 1.01, 19.801], [1.554, 2.653, 20.034], [3.469, 4.7, 18.134], [4.016, 8.322, 18.008], [4.447, 1.865, 15.601], [8.509, 7.877, 21.826], [9.511, 0.988, 23.585], [7.231, 2.57, 15.849], [0.521, 0.977, 20.523], [6.1, 0.99, 22.837], [8.297, 2.738, 23.931], [3.156, 7.988, 23.768], [6.989, 6.243, 22.212], [3.582, 7.644, 16.066], [6.846, 10.215, 15.495], [1.826, 9.734, 23.81], [4.088, 8.014, 21.906], [6.99, 2.739, 22.212], [1.604, 9.715, 19.943], [8.295, 6.232, 23.927], [0.642, 8.023, 20.609], [7.778, 2.733, 20.29], [10.056, 9.721, 19.096], [8.077, 0.962, 17.973], [9.513, 4.489, 23.572], [1.775, 5.946, 18.177], [7.632, 9.596, 17.16], [3.152, 0.986, 23.758], [0.075, 2.73, 22.868], [9.927, 2.244, 15.748], [6.99, 9.74, 22.215], [8.47, 4.591, 21.878], [2.556, 6.286, 21.948], [8.295, 9.734, 23.938], [0.074, 6.236, 22.871], [0.074, 9.734, 22.88], [6.099, 7.99, 22.839], [0.786, 4.483, 24.645], [4.108, 4.492, 21.946], [4.064, 0.986, 21.876], [9.162, 8.083, 19.875], [8.733, 2.753, 17.185], [3.595, 1.412, 17.573], [4.765, 3.14, 17.778], [9.512, 7.988, 23.58], [9.036, 4.392, 19.931], [3.154, 4.49, 23.757], [3.253, 8.129, 19.966], [2.061, 9.227, 18.019], [2.562, 9.786, 21.908], [3.398, 4.861, 16.032], [6.122, 8.206, 17.665], [6.718, 6.328, 18.124], [5.064, 9.758, 21.368], [0.786, 0.988, 24.654], [9.02, 0.905, 19.881], [9.989, 6.22, 19.396], [8.514, 7.635, 17.852], [0.504, 4.347, 20.619], [1.825, 2.735, 23.805], [0.785, 7.983, 24.652], [7.735, 9.676, 20.179], [1.434, 6.149, 20.179], [3.053, 4.544, 20.124], [5.041, 2.742, 21.367], [2.559, 2.686, 21.913], [1.119, 9.516, 16.033], [8.492, 4.668, 17.923], [9.379, 9.661, 16.135], [2.193, 2.156, 12.829], [2.656, 6.303, 15.087], [1.458, 2.402, 14.82], [10.138, 6.199, 17.066], [4.703, 1.467, 12.485], [6.067, 3.329, 12.334], [4.581, 10.22, 17.703], [8.75, 0.686, 14.592], [4.696, 6.292, 18.504], [10.196, 3.685, 13.057], [9.946, 2.679, 18.92], [1.038, 7.236, 15.616], [4.942, 10.478, 14.15], [2.188, 2.988, 18.16], [6.204, 5.091, 16.674], [5.867, 9.001, 12.955], [5.597, 3.486, 15.852], [1.2, 4.807, 14.686], [9.252, 5.252, 15.276]]}, "structure_after_r2SCAN": {"cell_angstrom": [10.5, 10.5, 30.0], "elements": "O O Si O Si Si Si O O O O Si O O O O O O O Si O Si O Si O Si Si O O Si O Si O O O O O Si O O Si O Si Si O O Si O O O O Si Si O O O Si O Si O O O O O O O O Si O Si Si O O O O O Hf O O Hf Hf Hf O O Hf O O O O O Hf O O Hf Hf Hf Hf O O O O O Hf O Hf O O O Hf O O O O O O O Hf Hf Hf Hf Hf O Hf Hf O O O O O O Hf O O Hf O O O Hf O O Hf O O O Dy O O O Nb Dy Dy O Dy O Dy O O O O Dy O O O Nb O O", "tags": "1010111001001001011010101001001001000011101110100000010011100111011000101121211111112112222112121211112112212112222211111121211111112111122111111111111111111111111111", "positions_angstrom": [[3.425, 1.46, 10.237], [4.858, 1.587, 7.815], [4.986, 6.849, 9.7], [4.294, 5.002, 6.893], [0.093, 0.851, 11.004], [0.322, 3.795, 11.391], [1.309, 9.762, 12.944], [9.667, 4.363, 6.298], [8.791, 8.791, 8.441], [0.562, 2.347, 10.691], [9.619, 6.216, 7.961], [8.195, 3.984, 6.918], [4.023, 6.004, 10.679], [8.882, 0.385, 5.346], [7.023, 5.058, 6.562], [9.598, 4.412, 10.563], [2.601, 3.229, 6.082], [3.956, 3.653, 11.647], [7.811, 2.269, 10.64], [2.325, 1.642, 6.182], [0.262, 8.522, 12.699], [7.65, 1.052, 6.192], [0.555, 0.241, 14.044], [9.894, 7.629, 8.697], [7.241, 10.119, 10.93], [5.708, 5.776, 7.15], [1.197, 8.036, 6.422], [10.038, 6.13, 12.759], [0.794, 8.129, 8.019], [0.125, 5.529, 6.867], [5.937, 7.874, 10.49], [8.999, 10.402, 8.447], [2.305, 1.253, 7.786], [3.164, 5.911, 13.108], [0.942, 1.291, 5.44], [7.701, 0.554, 7.744], [5.988, 5.991, 8.738], [3.509, 1.893, 8.692], [7.206, 1.367, 12.989], [8.208, 7.946, 12.025], [3.166, 5.107, 11.684], [0.524, 9.231, 5.569], [6.785, 8.671, 11.622], [3.448, 2.036, 11.776], [5.55, 4.151, 14.001], [8.339, 3.732, 8.515], [10.24, 4.976, 13.897], [3.242, 3.494, 8.702], [4.696, 9.592, 7.258], [5.389, 7.23, 6.488], [7.774, 2.646, 6.139], [4.857, 0.524, 6.557], [4.173, 8.086, 7.166], [6.984, 4.612, 10.843], [3.883, 7.493, 8.66], [3.593, 0.827, 5.573], [8.152, 3.848, 10.104], [1.321, -0.087, 11.429], [9.765, 7.498, 11.915], [1.544, 5.079, 7.527], [6.196, 0.616, 5.659], [9.421, 0.783, 12.175], [1.636, 4.738, 11.28], [10.104, 7.421, 10.312], [0.556, 6.672, 5.801], [9.588, 0.346, 9.859], [2.682, 9.431, 13.714], [10.387, 0.167, 5.926], [2.803, 8.039, 6.305], [2.924, 4.26, 7.297], [7.88, 0.94, 11.58], [10.269, 0.291, 7.537], [7.527, 6.042, 19.837], [8.556, 0.801, 21.602], [6.171, 4.376, 22.565], [2.14, 0.815, 16.236], [1.897, 6.123, 23.542], [5.104, 6.129, 21.18], [3.128, 0.904, 19.536], [1.624, 2.567, 19.777], [3.578, 4.591, 17.91], [4.101, 8.185, 17.784], [4.419, 1.83, 15.412], [8.571, 7.795, 21.57], [9.582, 0.874, 23.32], [7.26, 2.473, 15.638], [0.605, 0.879, 20.26], [6.17, 0.876, 22.572], [8.368, 2.624, 23.666], [3.226, 7.874, 23.503], [7.059, 6.128, 21.947], [3.679, 7.491, 15.878], [6.905, 10.15, 15.356], [1.897, 9.62, 23.545], [4.168, 7.893, 21.659], [7.06, 2.625, 21.947], [1.67, 9.599, 19.702], [8.366, 6.118, 23.662], [0.709, 7.923, 20.384], [7.857, 2.631, 20.033], [10.14, 9.611, 18.836], [8.159, 0.884, 17.735], [9.584, 4.374, 23.307], [1.881, 5.844, 17.92], [7.708, 9.491, 16.987], [3.222, 0.872, 23.493], [0.145, 2.616, 22.603], [9.986, 2.178, 15.607], [7.06, 9.626, 21.95], [8.535, 4.478, 21.622], [2.642, 6.168, 21.697], [8.365, 9.62, 23.673], [0.144, 6.122, 22.606], [0.144, 9.62, 22.615], [6.169, 7.876, 22.574], [0.857, 4.369, 24.38], [4.188, 4.374, 21.696], [4.141, 0.872, 21.622], [9.244, 7.969, 19.633], [8.742, 2.705, 16.978], [3.678, 1.297, 17.406], [4.867, 3.022, 17.618], [9.582, 7.874, 23.315], [9.144, 4.298, 19.703], [3.224, 4.376, 23.492], [3.309, 7.967, 19.736], [2.144, 9.064, 17.813], [2.642, 9.676, 21.646], [3.492, 4.695, 15.82], [6.201, 8.095, 17.46], [6.812, 6.227, 17.912], [5.142, 9.642, 21.09], [0.856, 0.874, 24.389], [9.108, 0.81, 19.62], [10.099, 6.115, 19.164], [8.602, 7.517, 17.621], [0.605, 4.252, 20.391], [1.896, 2.621, 23.54], [0.855, 7.868, 24.387], [7.805, 9.569, 19.88], [1.545, 6.068, 19.924], [3.134, 4.43, 19.879], [5.12, 2.624, 21.1], [2.639, 2.566, 21.652], [1.145, 9.402, 15.874], [8.539, 4.607, 17.732], [9.428, 9.547, 15.934], [2.216, 2.099, 12.763], [2.701, 6.175, 14.948], [1.549, 2.315, 14.788], [10.208, 6.091, 16.854], [4.731, 1.361, 12.45], [6.119, 3.226, 12.241], [4.641, 10.083, 17.381], [8.805, 0.633, 14.477], [4.797, 6.179, 18.298], [10.269, 3.602, 12.94], [10.021, 2.608, 18.688], [1.102, 7.15, 15.44], [4.955, 10.373, 14.129], [2.259, 2.908, 17.902], [6.273, 4.974, 16.49], [5.9, 8.954, 12.897], [5.621, 3.409, 15.663], [1.211, 4.719, 14.632], [9.24, 5.106, 15.129]]}, "notes_on_the_results": {"known_limit": "Where our DFT code holds a lanthanide's 4f shell in the core, it uses pslibrary's PAW files with an added f projector. That projector was set by agreement with VASP, so a repeat in VASP isn't wholly independent. "}, "run_times": ["melt and quench of 2 cells with the learned potential PET-MAD, 64 runs (166 atoms): 2,020 to 5,031 s each on 4 vCPUs (AMD EPYC, Intel Xeon).", "r²SCAN relaxation in our DFT code, 128 runs (166 atoms): 117 to 952 s each on 16 vCPUs (AMD EPYC, Intel Xeon).", "HSE06 single point in our DFT code, 4 runs (166 atoms): 514 to 1,185 s each on 16 vCPUs (AMD EPYC, Intel Xeon)."]}